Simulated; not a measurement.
{"material": "amorphous Sb₁₃In₆Se₈₁", "nominal_atomic_percent": {"In": 6.0, "Sb": 13.0, "Se": 81.0}, "how_its_cells_were_made": "A learned potential (a NEP) cooled 6 melts of about 100 atoms (starting temperature 1200 K) at 0.7 to 2.1 K/ps, under 0.3 GPa, and another, PET-MAD, annealed them. VASP, in r²SCAN+rVV10 without spin, then relaxed each glass's atoms and volume at 0 K. The melts were cooled under a load, which was chosen to bring six trial glasses near their measured densities. So fast a quench leaves more disorder than a real glass has, and the composition may really crystallise or unmix.", "cell": "Number 4 of 6. One cell's values scatter about the glass's.", "atoms_in_the_cell": {"In": 6, "Sb": 12, "Se": 79}, "structure": {"method": "A learned potential's quench, last relaxed in r²SCAN+rVV10 by our DFT code.", "cubic_cell_side_angstrom": 14.363, "positions_angstrom": {"In": [[9.79, 13.52, 2.61], [6.93, 12.58, 9.67], [12.23, 13.55, 5.85], [2.72, 7.39, 9.51], [4.78, 5.27, 6.92], [4.25, 9.45, 6.98]], "Sb": [[8.18, 13.27, 5.95], [2.71, 12.67, 3.17], [4.83, 1.55, 5.01], [6.56, 7.55, 9.67], [2.99, 3.23, 0.89], [5.9, 10.83, 1.1], [13.44, 14.1, 2.02], [11.57, 13.69, 9.62], [0.62, 11.64, 7.11], [5.78, 2.01, 8.94], [5.3, 6.13, 1.0], [11.73, 0.98, 13.01]], "Se": [[0.33, 8.82, 1.33], [11.77, 6.51, 12.87], [5.74, 6.11, 4.21], [6.07, 0.01, 13.79], [13.69, 7.23, 2.71], [5.56, 3.51, 1.06], [6.83, 3.47, 7.04], [1.52, 0.42, 10.61], [1.11, 12.77, 1.13], [8.44, 1.51, 12.42], [1.0, 5.6, 10.37], [7.78, 4.89, 4.23], [12.3, 3.01, 11.41], [4.98, 6.55, 12.75], [13.54, 12.05, 10.22], [7.2, 3.49, 12.01], [12.83, 11.7, 3.95], [6.8, 7.89, 7.07], [10.78, 12.24, 7.62], [14.2, 5.15, 1.6], [10.03, 4.45, 9.87], [6.25, 13.59, 4.01], [2.54, 0.76, 3.92], [10.43, 7.28, 5.69], [1.46, 2.59, 11.41], [2.29, 2.96, 7.96], [4.78, 9.72, 4.32], [9.35, 11.6, 4.33], [11.24, 0.98, 4.03], [8.66, 5.13, 2.08], [8.89, 11.0, 10.38], [0.14, 14.19, 6.86], [4.71, 9.4, 9.68], [10.03, 12.74, 11.53], [4.49, 12.97, 0.61], [7.73, 8.53, 13.44], [6.64, 11.52, 7.19], [4.88, 5.55, 9.58], [9.86, 9.26, 14.14], [1.12, 9.52, 9.57], [13.7, 2.95, 5.85], [8.31, 9.63, 7.69], [0.14, 13.29, 11.94], [10.52, 6.62, 2.31], [12.0, 9.02, 5.43], [2.81, 7.4, 12.67], [10.19, 7.58, 8.04], [11.5, 12.9, 0.75], [8.83, 5.56, 8.16], [4.67, 12.47, 10.87], [4.52, 0.37, 7.29], [13.91, 8.1, 6.47], [13.52, 8.51, 8.8], [10.6, 1.67, 7.43], [2.81, 5.77, 1.55], [0.62, 4.68, 8.28], [2.88, 7.23, 6.8], [6.62, 8.4, 3.96], [6.54, 10.51, 13.01], [3.63, 9.45, 1.17], [9.5, 2.03, 5.37], [2.98, 3.66, 5.79], [13.74, 1.58, 0.13], [7.54, 0.44, 2.4], [12.47, 3.15, 7.82], [4.68, 0.23, 11.89], [0.71, 11.18, 4.45], [12.43, 3.87, 2.54], [12.41, 4.64, 4.72], [9.68, 2.02, 0.02], [9.8, 8.85, 2.09], [13.19, 9.6, 14.06], [13.4, 8.13, 12.24], [12.9, 4.51, 13.22], [3.42, 3.16, 12.66], [8.89, 5.08, 11.82], [7.91, 0.57, 9.25], [2.96, 9.67, 13.27], [3.14, 11.84, 6.86]]}}, "density": {"method": "The volume that VASP's r²SCAN+rVV10 gave after the learned potential's quench.", "known_error": "It was about 4% under the measured density in 32 chalcogenide glasses and films.", "g_per_cm3": 4.7}, "thermal_conductivity": {"method": "Calculated by the harmonic theory of Allen and Feldman, in r²SCAN+rVV10 without spin, by our plane-wave PAW DFT code. That relaxed the cell's atoms again at its volume, to 0.003 eV/Å, and found its force constants by perturbation theory, at 300 eV and Γ. They were interpolated to 4×4×4 wavevectors, with the long-ranged forces of the Born charges. A mode's diffusivity sums its couplings to the others by the heat flux, and we gave that sum's delta function a Gaussian's standard deviation of 0.35 meV, which is four spacings of the lower half of the modes. The modes have Bose–Einstein statistics, and the structure is frozen at every temperature. Anharmonicity, the long free paths of sound waves, any electrons' heat and a film's interfaces are left out.", "known_error": "It usually reads low, and it failed its check on changes. For about 35 chalcogenide glasses and films at room temperature, it gave a median of about 0.75 of the measured value, and 0.6 to 1.15 for eight in ten. Most bulk selenides read about 0.7, as did Ge₂Sb₂Te₅, the best-measured film, while one laboratory's films and two Te-rich glasses mostly read high. It followed the changes among bulk Ge–Ga–Se glasses, but among like tellurides it did worse than assuming none. Other temperatures are unchecked, and many such glasses soften or crystallise below 600 K.", "at_300_k_w_per_m_k": 0.143, "along_x_y_and_z_at_300_k_w_per_m_k": [0.162, 0.136, 0.133], "by_temperature_w_per_m_k": {"100 K": 0.132, "150 K": 0.138, "200 K": 0.141, "250 K": 0.143, "300 K": 0.143, "400 K": 0.144, "500 K": 0.145, "600 K": 0.145}}, "notes_on_the_results": {"remarks": ["2 of the 6 melts showed Bragg peaks at first, and ended amorphous only when cooled again, faster."]}, "run_times": ["r²SCAN+rVV10 relaxation, perturbation theory with a field and Allen–Feldman sums in our DFT code (97 atoms): 905 s on 16 vCPUs (AMD EPYC)."]}